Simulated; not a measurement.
{"formula": "Cs3RbAg2P2", "space_group": "Pm", "property": "relaxed structure and formation energy", "method": {"name": "r²SCAN+rVV10", "program": "dft"}, "notes": ["A learned potential took the relaxation's first steps, and DFT finished it. No distortion of lower symmetry was looked for, except any that an order of spins or orbitals brings, so the crystal may be unstable against one.", "The hull is built from a list of measured and predicted phases of these elements, in the same method. Most of those were relaxed by a learned potential and then loosely by DFT, which in a few left the potential's cell as it was.", "In our tests the cohesive energies of 22 transition metals missed by 0.4 eV per atom on average, and a compound carries its elements' errors in proportion.", "A label such as Cs1 counts that element's sites, in the structure's order.", "The formation energy is relative to bcc Cs, bcc Rb, fcc Ag and black P (measured enthalpies usually start from red P or else from white P, which lies higher).", "Our list of phases has no other structure of this formula, so none was compared.", "The gap in r²SCAN+rVV10 is typically 20 to 30% too narrow, by our tests."], "values": {"formation_energy_eV_per_atom": -0.428, "energy_above_hull_meV_per_atom": 5, "cohesive_energy_eV_per_atom": 2.5, "band_gap_eV": 1.16, "gap_is_direct": false, "least_direct_gap_eV": 1.2, "density_g_per_cm3": 4.79, "volume_Å3_per_atom": 33.0, "magnetic_order": "none", "dimensions_of_bonding": 3, "is_polar": true, "nearest_neighbours_Å": {"Ag–P": 2.44, "Rb–P": 3.57, "Cs–P": 3.59, "Cs–Rb": 3.64}, "neighbours": {"Cs1": "4 P (1 at 3.65, 1 at 3.71 and 2 at 3.82 Å), 3 Cs (1 at 3.69 and 2 at 3.92 Å), 4 Ag (2 at 3.73 and 2 at 3.92 Å) and 2 Rb at 3.84 Å", "Cs2": "4 P (1 at 3.59, 1 at 3.64 and 2 at 3.66 Å), 3 Cs (1 at 3.69 and 2 at 3.84 Å) and 2 Ag at 3.74 Å", "Cs3": "3 Rb (1 at 3.64, 1 at 4.22 and 1 at 4.44 Å), 4 P (1 at 3.70, 1 at 3.74 and 2 at 3.77 Å), 4 Ag (2 at 3.71 and 2 at 3.92 Å) and 4 Cs (2 at 3.84 and 2 at 3.92 Å)", "Rb": "4 P (1 at 3.57, 2 at 3.65 and 1 at 3.69 Å), 7 Cs at 3.64 to 4.44 Å and 4 Ag (2 at 3.68 and 2 at 4.19 Å)", "Ag": "2 P at 2.44 Å (178° apart), 2 Ag at 3.09 and 3.11 Å, 1 Rb at 3.68 Å and 5 Cs at 3.71 to 3.92 Å", "P1 and P2": "2 Ag at 2.44 Å (78 to 79° apart), 6 Cs at 3.59 to 3.82 Å and 2 Rb at 3.57 to 3.69 Å"}, "lowest_mixture_of_other_formulas": [{"formula": "Cs2AgP", "space_group": "Cmcm", "share_of_atoms": 0.75, "formation_energy_eV_per_atom": -0.44, "structure_is_by_analogy": true}, {"formula": "Rb2AgP", "space_group": "Cmcm", "share_of_atoms": 0.25, "formation_energy_eV_per_atom": -0.411, "structure_is_by_analogy": true}], "energy_above_that_mixture_meV_per_atom": 5}, "structure": {"cell": {"a": 6.559, "b": 6.195, "c": 6.805, "beta": 107.27}, "sites": [["Cs", "1a", 0, 0, 0], ["Cs", "1a", 0.3512, 0, 0.6648], ["Cs", "1b", 0.0769, 0.5, 0.3678], ["Rb", "1b", 0.7322, 0.5, 0.6996], ["Ag", "2c", 0.5405, 0.2493, 0.1881], ["P", "1a", 0.7745, 0, 0.4308], ["P", "1b", 0.316, 0.5, 0.9397]], "relaxed_in": "r²SCAN+rVV10", "before_relaxation": {"source": "a calculated one from the Open Quantum Materials Database", "space_group": "Pm", "cell": {"a": 6.742, "b": 6.399, "c": 6.769, "beta": 106.95}, "sites": [["Cs", "1a", 0, 0, 0], ["Cs", "1a", 0.3461, 0, 0.6583], ["Cs", "1b", 0.0644, 0.5, 0.3758], ["Rb", "1b", 0.7204, 0.5, 0.7151], ["Ag", "2c", 0.5351, 0.2499, 0.1906], ["P", "1a", 0.7672, 0, 0.4267], ["P", "1b", 0.3093, 0.5, 0.9495]]}}, "notes_on_the_results": {"notes": ["No moments survive from a start with parallel spins.", "The band gap is indirect, from Γ to the zone-boundary point k = (0, 0, 0.5). The least direct gap lies at Γ. Here k is in the reciprocal axes of the conventional cell."], "on_the_method": {"known_error": "On compounds with a large volume per atom in our tests, it missed measured formation enthalpies by 0.06 eV per atom and volumes by 1.7% on average. Its competing phases and elements may have used any of our builds. Put on one zero, their energies agreed within 0.13 meV per atom in nine of ten, but about one magnetic run in fifty ended in another state."}}, "run_times": {"relaxation_and_ground_state": ["The learned potential PET-MAD, first guess at the structure, which DFT may not use (8 atoms): 13 s on 4 vCPUs (Intel Xeon).", "r²SCAN+rVV10 single point, 2 runs (8 atoms): 31 s (36 k-points, spin-polarised) and 32 s (150 k-points) on 4 vCPUs (Intel Xeon).", "r²SCAN+rVV10 relaxation (8 atoms, 36 k-points, 5 steps): 32 s on 4 vCPUs (Intel Xeon).", "r²SCAN+rVV10 single point with band energies (8 atoms, 36 k-points, bands at 85 k-points): 16 s on 16 vCPUs (Intel Xeon).", "r²SCAN+rVV10 single point with band energies (8 atoms, 36 k-points, bands at 20 k-points): 22 s on 4 vCPUs (Intel Xeon).", "Together these used 13 vCPU-minutes."]}}